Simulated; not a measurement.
{"material": "amorphous Ti₅₃Nb₃₇La₁₀ oxide", "nominal_atomic_percent": {"La": 3.19, "Nb": 11.8, "O": 68.1, "Ti": 16.91}, "how_its_cells_were_made": "The learned potential PET-MAD-S 1.6 cooled 6 melts of about 100 atoms (starting temperature 3300 to 3900 K) at 73 to 86 K/ps, with its pressure corrected to DFT's, to 45% of their starting temperature, and then to 300 K in a few ps. VASP, in r²SCAN+rVV10 without spin, then relaxed each glass's atoms and volume at 0 K. Springs kept the hot anions from pairing. So fast a quench leaves more disorder than a real glass has, and the composition may really crystallise or unmix.", "cells": 6, "density": {"method": "The volume that VASP's r²SCAN+rVV10 gave after the learned potential's quench.", "known_error": "It was 4% from the measured density (root mean square) in 45 oxide glasses and dense films.", "g_per_cm3": 4.46}, "thermal_conductivity": {"method": "Calculated by the harmonic theory of Allen and Feldman, in r²SCAN+rVV10 without spin, by our plane-wave PAW DFT code. That relaxed each cell's atoms again at its volume, to 0.003 eV/Å, and found its force constants by perturbation theory, at 500 eV and Γ. They were interpolated to 4×4×4 wavevectors, with the long-ranged forces of the Born charges. A mode's diffusivity sums its couplings to the others by the heat flux, and we gave that sum's delta function a Gaussian's standard deviation of 1.1 to 1.2 meV, which is four spacings of the lower half of the modes. The modes have Bose–Einstein statistics, and the structure is frozen at every temperature. Anharmonicity, the long free paths of sound waves, any electrons' heat and a film's interfaces are left out.", "known_error": "It usually reads low, and it failed its check on films. For about 55 bulk oxide glasses at room temperature, it gave a median 0.8 of the measured value, and 0.65 to 1.1 for eight in ten. About a quarter of those were measured as diffusivities, which we multiplied by our own heat capacities. For 19 oxide and nitride films the median was 0.8 too, but that range was 0.5 to 1.6, and it predicted the changes between one laboratory's films no better than assuming none. In–Zn and In–Ga–Zn oxides read 0.45 to 0.75, and no oxide of Hf or Zr could be checked. Other temperatures are nearly unchecked, and the cold values can be much lower still, as Si₃N₄'s was at 100 K.", "numerical_tests": "In tests on three to fourteen oxide cells each, other k-points, a higher cutoff or HSE06 moved the value at 300 K by under 2%. Twice the atoms moved Al₂O₃'s by 2%, and SiO₂'s by −1 ± 8%. VASP's force constants, with our own sum, agreed within 3% in two cells.", "cautions": ["Some of these results are doubtful; see the notes after them."], "at_300_k_w_per_m_k": 0.904, "its_standard_error_over_the_cells": 0.02, "by_cell_at_300_k_w_per_m_k": {"1": 0.916, "2": 0.855, "3": 0.948, "4": 0.88, "5": 0.964, "6": 0.862}, "thermal_diffusivity_at_300_k_mm2_per_s": 0.378, "by_temperature_w_per_m_k": {"100 K": 0.431, "150 K": 0.609, "200 K": 0.74, "250 K": 0.835, "300 K": 0.904, "400 K": 0.994, "500 K": 1.05, "600 K": 1.08}, "notes_on_the_results": {"cautions": ["In cells 1 and 5, some interpolated modes away from Γ are imaginary, and are left out."]}}, "minimum_thermal_conductivity": {"method": "Cahill and Pohl's formula, for comparison, with the speeds of sound from Voigt's averages of VASP's r²SCAN+rVV10 elastic constants. For those a learned potential proposed how the ions follow a strain.", "known_error": "For about 75 oxides and nitrides, the value at 300 K was a median 1.0 times the measured one, and 0.7 to 1.6 for eight in ten. Such cells' Young's moduli average about a fifth under the measured ones, so the speeds are probably a tenth low.", "longitudinal_and_transverse_speeds_km_per_s": [5.37, 2.85], "at_300_k_w_per_m_k": 0.99, "at_high_temperature_w_per_m_k": 1.1}, "thermodynamics": {"method": "Our harmonic sums over the same r²SCAN+rVV10 modes of our DFT code, at constant volume.", "known_error": "They weren't checked against measurements. They leave out anharmonicity, expansion, the glass transition and the configurational entropy.", "heat_capacity_j_per_g_k": {"100 K": 0.212, "150 K": 0.328, "200 K": 0.418, "250 K": 0.486, "300 K": 0.536, "400 K": 0.602, "500 K": 0.64, "600 K": 0.663}, "vibrational_entropy_at_300_k_j_per_k_and_mole_of_atoms": 18.8, "zero_point_energy_mev_per_atom": 71.8}, "vibrations": {"method": "Our sums over the same harmonic r²SCAN+rVV10 modes and Allen–Feldman diffusivities of our DFT code, with the cells pooled. A participation ratio is 1 where all atoms share a mode's energy equally.", "known_error": "They weren't checked against measurements. In four cells of various glasses, VASP's wavenumbers agreed within about 5 cm⁻¹ (root mean square). So small a cell describes the lowest band poorly, and overstates a localised mode's participation ratio.", "columns": ["per cent of the modes", "their mean diffusivity in mm²/s", "per cent of the conductivity at 300 K", "their mean participation ratio at Γ", "per cent of the infrared intensity at Γ, by the Born charges of every cell"], "by_wavenumber_per_cm": {"0 to 50": [1.6, 0.893, 5.2, 0.16, 0.2], "50 to 100": [6.2, 0.561, 12.2, 0.24, 1.0], "100 to 150": [7.8, 0.462, 12.6, 0.37, 1.8], "150 to 200": [8.8, 0.412, 12.3, 0.45, 3.8], "200 to 250": [9.2, 0.383, 11.4, 0.45, 6.0], "250 to 300": [8.8, 0.368, 10.1, 0.45, 7.5], "300 to 350": [7.9, 0.334, 7.8, 0.45, 7.7], "350 to 400": [7.2, 0.295, 5.8, 0.42, 9.5], "400 to 450": [6.9, 0.269, 4.8, 0.38, 9.1], "450 to 500": [6.3, 0.273, 4.1, 0.36, 9.3], "500 to 550": [5.6, 0.274, 3.3, 0.31, 11.6], "550 to 600": [4.6, 0.289, 2.6, 0.3, 9.4], "600 to 650": [4.4, 0.283, 2.2, 0.29, 7.3], "650 to 700": [3.3, 0.272, 1.4, 0.26, 5.1], "700 to 750": [2.1, 0.337, 1.0, 0.26, 3.2], "750 to 800": [2.3, 0.366, 1.1, 0.28, 2.4], "800 to 850": [2.6, 0.347, 1.0, 0.24, 2.1], "850 to 900": [2.3, 0.3, 0.7, 0.18, 1.7], "900 to 950": [1.7, 0.228, 0.3, 0.11, 1.2], "950 to 1000": [0.3, 0.121, 0.0, 0.06, 0.2]}}, "dielectric_response": {"method": "Perturbation theory in r²SCAN+rVV10 by our DFT code, on a shifted 2×2×2 mesh, with the ions' part from the harmonic modes at Γ. One soft mode can dominate that part in a cell, so these are medians over every cell.", "known_error": "These weren't themselves checked against measurements. In 356 oxide cells both constants were a median 2% above those of a method in VASP, whose static constant erred by about 25% against measured oxides. That one was 1.6 to 1.8 times too high for five of nine films with much La or Zr, and only 0.4 to 0.6 of the four highest measured constants, those of Nb₂O₅, SrTa₂O₆, LaLuO₃ and a bismuth borate.", "electronic_dielectric_constant": 4.95, "static_dielectric_constant": 31.1, "mean_born_charges_e": {"La": 4.65, "Nb": 6.22, "O": -2.56, "Ti": 5.11}}, "run_times": ["r²SCAN+rVV10 relaxation, perturbation theory with a field and Allen–Feldman sums in our DFT code, 6 runs (97 to 104 atoms): 545 to 718 s each on 16 vCPUs (AMD EPYC)."]}